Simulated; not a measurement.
{"formula": "Rb2Pd3S4", "space_group": "Fmmm", "property": "phonon spectrum", "method": {"name": "harmonic phonons by finite displacements in r²SCAN", "program": "The DFT code for the forces and phonopy 4.13 for the interpolation, with our own scripts for the force constants and sums", "known_error": "In our tests of r²SCAN on insulators without moments, the highest optical frequency at Γ, without any longitudinal shift, was typically 1.3% from the measured one (91 crystals) and the entropy at 298 K 1.2% (62), with nine in ten within about 6 and 4%, but one soft polar mode was 30% too low."}, "notes": ["The force constants are from frozen waves at 5 distinct wavevectors, on a superlattice that is at least 12 Å across.", "The LO–TO splitting is from Born charges and ε∞ found by perturbation theory with r²SCAN.", "The sums over the modes are given whether or not the crystal survives to each temperature, and leave out anharmonicity and thermal expansion.", "An instability between the calculated wavevectors could be missed, as could a weak one to a uniform strain.", "The Debye temperature is that of a Debye spectrum with the same mean frequency, and can lie far from the usual one, which rests on the sound waves.", "The dispersion's lines are in the reciprocal axes of the conventional cell, and run from Γ up to the wave that doubles the primitive cell. A point with * is interpolated, which is least sure for the lowest branches, and can make a real mode imaginary. At ζ = 0 the longitudinal modes have their shift for that direction.", "Wavevectors q are in the reciprocal axes of the conventional cell. After ≡ comes the shortest equivalent one.", "The remaining notes are on the crystal's structure and ground state.", "The gap in r²SCAN is typically 20 to 30% too narrow, by our tests."], "structure": {"cell": {"a": 6.27, "b": 10.602, "c": 13.542}, "sites": [["Rb", "8i", 0, 0, 0.3412], ["Pd", "4a", 0, 0, 0], ["Pd", "8e", 0.25, 0.25, 0], ["S", "16m", 0, 0.168, 0.1135]], "relaxed_in": "r²SCAN", "starting_structure": "a calculated one from the Materials Project"}, "values": {"has_imaginary_modes": false, "highest_frequency_cm-1": 356, "optical_frequencies_at_gamma_cm-1": [53, 59, 64, 68, 70, 75, 88, 126, 129, 148, 148, 194, 237, 240, 251, 255, 273, 278, 283, 287, 293, 293, 313, 356], "frequencies_at_zone_boundary_cm-1": {"q = (0, 0, 1)": [20, 23, 42, 49, 58, 64, 67, 72, 79, 89, 127, 128, 148, 148, 195, 237, 239, 250, 258, 274, 277, 281, 292, 294, 300, 317, 355], "q = (0, 1, 0)": [39, 49, 51, 54, 58, 68, 69, 73, 81, 109, 111, 115, 115, 121, 174, 243, 249, 253, 256, 285, 288, 292, 292, 300, 300, 329, 342], "q = (1, 0, 0) ≡ (0, 1, 1)": [40, 49, 50, 57, 64, 66, 68, 68, 72, 109, 110, 112, 115, 118, 173, 242, 252, 252, 254, 286, 292, 292, 292, 296, 297, 330, 338], "q = (1/2, 1/2, 1/2)": [43, 51, 51, 55, 56, 61, 72, 74, 76, 108, 110, 114, 115, 119, 171, 245, 249, 249, 257, 287, 289, 292, 293, 294, 301, 329, 341]}, "dispersion_cm-1": {"(ζ, 0, 0)": {"ζ = 0": [0, 0, 0, 53, 64, 68, 70, 72, 75, 89, 126, 129, 148, 148, 194, 237, 240, 251, 255, 273, 278, 283, 287, 293, 302, 313, 356], "ζ = 1/2*": [42, 44, 51, 56, 58, 65, 72, 74, 83, 84, 109, 111, 116, 141, 162, 247, 247, 249, 256, 289, 290, 291, 291, 296, 299, 324, 343], "ζ = 1": [40, 49, 50, 57, 64, 66, 68, 68, 72, 109, 110, 112, 115, 118, 173, 242, 252, 252, 254, 286, 292, 292, 292, 296, 297, 330, 338]}, "(0, ζ, 0)": {"ζ = 0": [0, 0, 0, 53, 59, 64, 68, 75, 84, 89, 126, 129, 148, 148, 194, 237, 240, 251, 255, 273, 278, 283, 287, 293, 302, 313, 356], "ζ = 1/2*": [16, 21, 52, 53, 60, 62, 68, 74, 83, 93, 110, 125, 136, 142, 183, 240, 244, 252, 256, 279, 286, 289, 289, 293, 302, 319, 351], "ζ = 1": [39, 49, 51, 54, 58, 68, 69, 73, 81, 109, 111, 115, 115, 121, 174, 243, 249, 253, 256, 285, 288, 292, 292, 300, 300, 329, 342]}, "(0, 0, ζ)": {"ζ = 0": [0, 0, 0, 53, 59, 68, 70, 75, 83, 89, 127, 129, 148, 148, 194, 237, 240, 251, 255, 273, 278, 283, 293, 293, 299, 313, 356], "ζ = 1/2*": [14, 15, 29, 54, 55, 67, 70, 71, 82, 89, 127, 128, 148, 148, 195, 237, 239, 250, 256, 274, 277, 282, 293, 294, 299, 315, 356], "ζ = 1": [20, 23, 42, 49, 58, 64, 67, 72, 79, 89, 127, 128, 148, 148, 195, 237, 239, 250, 258, 274, 277, 281, 292, 294, 300, 317, 355]}}, "density_of_states": {"bin_width_cm-1": 20, "percent_of_modes": [1, 4, 13, 14, 5, 7, 6, 3, 3, 1, 0, 1, 14, 1, 19, 3, 3, 3]}, "mean_frequency_cm-1": 174, "mean_frequency_by_element_cm-1": {"Rb": 61, "Pd": 149, "S": 249}, "debye_temperature_of_the_mean_frequency_K": 333, "widest_gap_cm-1": 42, "branch_groups": [{"branches": 15, "range_cm-1": [0, 195], "kinetic_energy_percent": {"Pd": 44, "Rb": 40, "S": 16}}, {"branches": 4, "range_cm-1": [237, 258], "kinetic_energy_percent": {"S": 80, "Pd": 20}}, {"branches": 6, "range_cm-1": [273, 302], "kinetic_energy_percent": {"S": 79, "Pd": 21}}, {"branches": 2, "range_cm-1": [313, 356], "kinetic_energy_percent": {"S": 88, "Pd": 12}}], "zero_point_energy_meV_per_atom": 32.3, "vibrational_free_energy_meV_per_atom": {"50 K": 31, "100 K": 26, "200 K": 3, "298 K": -29, "600 K": -172, "1000 K": -420}, "vibrational_entropy_J_per_K_mol_atoms": {"50 K": 6.3, "100 K": 14.6, "200 K": 27.4, "298 K": 36.3, "600 K": 53.1, "1000 K": 65.6}, "isochoric_heat_capacity_J_per_K_mol_atoms": {"50 K": 8.9, "100 K": 15.3, "200 K": 21.3, "298 K": 23.1, "600 K": 24.5, "1000 K": 24.8}, "isochoric_specific_heat_at_298_K_J_per_g_K": 0.336, "mean_on_site_force_constant_N_per_m": {"Rb": 20, "Pd": 187, "S": 129}, "rms_displacement_along_one_axis_at_298_K_Å": {"Rb": 0.178, "Pd": 0.13, "S": 0.141}, "rms_displacement_along_one_axis_at_0_K_Å": {"Rb": 0.059, "Pd": 0.041, "S": 0.055}, "rms_displacement_by_axis_at_298_K_Å": {"Rb": {"a": 0.18, "b": 0.178, "c": 0.177}, "Pd": {"a": 0.126, "b": 0.11, "c": 0.152}, "S": {"a": 0.143, "b": 0.128, "c": 0.152}}}, "ground_state": {"method": "r²SCAN", "program": "dft", "energy_above_hull_meV_per_atom": 0, "magnetic_order": "none"}, "notes_on_the_results": {"notes": ["The optical frequencies at Γ are without the shift of the longitudinal modes, which takes none above the highest.", "The zone's boundary is listed only where a wave doubles the cell. The softest mode there has 50% of its kinetic energy on Pd, 30% on Rb and 19% on S, and moves the atoms mostly along b."]}, "run_times": {"this_property": ["r²SCAN single point, 13 runs (9 atoms, 128 k-points): 13 to 41 s each on 4 vCPUs (AMD EPYC), summing to 6.8 min.", "r²SCAN single point, 31 runs (18 atoms, 64 k-points): 15 to 22 s each on 16 vCPUs (AMD EPYC), summing to 9.4 min.", "r²SCAN DFPT permittivity and Born charges with their ground state (9 atoms, 5×5×5 k-mesh, further k-points of its own for the field's response): 17 s on 16 vCPUs (AMD EPYC).", "phonopy, phonon spectrum and thermal properties from given force constants (9 atoms): 2 s on 4 vCPUs (AMD EPYC).", "phonopy, phonon density of states from given force constants (9 atoms): 2 s on 4 vCPUs (AMD EPYC).", "phonopy, phonon dispersion from given force constants (9 atoms): 2 s on 4 vCPUs (AMD EPYC).", "Together these used 3.1 vCPU-hours."]}}